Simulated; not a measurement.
{"formula": "Ca2IrAu", "space_group": "P4/mmm", "property": "electric field gradients and quadrupole couplings", "method": {"name": "r²SCAN", "program": "dft", "known_error": "These runs use's own PAW data, which differ from the ground state's."}, "notes": ["The gradients are for atoms at rest. Vzz is the tensor's principal value of largest size. A coupling is the size of eQVzz/h, for the isotope's tabulated quadrupole moment Q (Stone, IAEA, INDC(NDS)-0833, 2021).", "Spin–orbit coupling is left out, which can move the gradients at and beside Ir and Au. In our tests it moved some heavy elements' by next to nothing, and Bi's in Bi₂Se₃ by over half."], "caution": "Some of these results are doubtful; see the notes after them.", "structure": {"cell": {"a": 3.408, "c": 7.367}, "sites": [["Ca", "2g", 0, 0, 0.2286], ["Ir", "1c", 0.5, 0.5, 0], ["Au", "1d", 0.5, 0.5, 0.5]], "relaxed_in": "r²SCAN", "starting_structure": "a calculated one from the Alexandria database"}, "values": {"sites": {"Ca": {"Vzz_1e21_V_per_m2": -0.37, "asymmetry": 0.0, "isotope": "43Ca", "quadrupole_coupling_size_MHz": 0.362, "highest_NQR_line_MHz": 0.078}, "Ir": {"Vzz_1e21_V_per_m2": 13.6, "asymmetry": 0.0, "isotope": "191Ir", "quadrupole_coupling_size_MHz": 268, "highest_NQR_line_MHz": 134}, "Au": {"Vzz_1e21_V_per_m2": -1.7, "asymmetry": 0.0, "Vzz_axis": "along c", "isotope": "197Au", "quadrupole_coupling_size_MHz": 22.5, "highest_NQR_line_MHz": 11.2}}}, "ground_state": {"method": "r²SCAN", "program": "dft", "energy_above_hull_meV_per_atom": 142, "magnetic_order": "none"}, "notes_on_the_results": {"notes": ["By Löwdin's projections in the DFT code, Au's d orbitals hold 9.74 electrons, and dxy + dx²−y² − (dxz + dyz)/2 − dz² is +0.01, with z along the axis of Vzz. These counts move charge from anions to cations, so they compare only between sites with like neighbours, and to about 0.03 electron. A positive imbalance makes Vzz more positive, but uneven p orbitals, which aren't counted, often outweigh it.", "The gradient at Au is less sure than the known error says. Those of linear gold(I) were 11 to 38% too small, and those of square-planar gold(III) up to 1.9 mm/s off, most of all where the measured one is near zero.", "The gradient at Ir is less sure than the known error says.", "At Ca and Ir, a coarser mesh of k-points may change the gradient by up to a quarter, or by 0.04 × 10²¹ V/m² where it is small."]}, "run_times": {"this_property": ["r²SCAN single point with electric field gradients (4 atoms, 11,520 k-points): 2.2 min on 4 vCPUs (Intel Xeon).", "r²SCAN single point with electric field gradients on a coarser k-mesh as a check (4 atoms, 4,536 k-points): 28 s on 4 vCPUs (Intel Xeon).", "r²SCAN single point (4 atoms, 2,352 k-points): 27 s on 4 vCPUs (Intel Xeon).", "Together these used 13 vCPU-minutes."]}}